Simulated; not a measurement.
{"formula": "La3S4", "space_group": "I-43d", "property": "the elastic constants, and the bulk, shear and Young's moduli", "method": {"name": "small strains, starting from the crystal as relaxed in optB88-vdW", "program": "VASP 6.6.1", "run_in": "optB88-vdW", "as_run": ["VASP strained the relaxed crystal, in optB88-vdW."], "in_general": "The cell is strained slightly along each independent direction, its atoms are relaxed, and the elastic constants are read from the stresses, in the ground state's own method and magnetic order. The moduli are Hill's means for a dense polycrystal at 0 K. They say how a perfect crystal gives at first, and nothing of when it yields or breaks. Our DFT code, VASP or ABINIT gives the forces and stresses, and our own scripts fit the constants to them. Outside our DFT code they also relax the atoms, and they correct VASP's stress for its cutoff."}, "notes": ["VASP strained the relaxed crystal, in optB88-vdW."], "caution": "Some of these results are doubtful; see the notes after them.", "structure": {"cell": {"a": 8.742}, "sites": [["La", "12a", 0.375, 0, 0.25], ["S", "16c", 0.075, 0.075, 0.075]], "relaxed_in": "optB88-vdW", "starting_structure": "a measured one from the Crystallography Open Database"}, "values": {"bulk_modulus_in_GPa": 79, "shear_modulus_in_GPa": 31, "Young's_modulus_in_GPa": 83}, "notes_on_the_results": {"notes": ["Elastic constants in GPa (atoms relaxed under strains of about 2%): C₁₁ = 122, C₁₂ = 57.8, C₄₄ = 31.1.", "A polycrystal, by Hill's mean: bulk modulus 79.1 GPa, shear modulus 31.5 GPa, Young's modulus 83.3 GPa, Poisson's ratio 0.32.", "A strain moves atoms by up to 0.07 Å, so a constant may depend on the strain's size."]}, "run_times": {"this_calculation": ["The learned potential PET-OMat, finite-difference Hessian to precondition DFT's relaxation, 3 runs (14 atoms): 9 to 18 s each on 4 vCPUs, summing to 37 s.", "VASP, optB88-vdW relaxation in a fixed cell for the elastic constants, 3 runs (14 atoms, 8×8×8 k-mesh): from 5.5 min (2 steps) to 41 min (6 steps) on 16 vCPUs, summing to 67 min.", "VASP, optB88-vdW single point for the elastic constants (14 atoms, 8×8×8 k-mesh): 3.4 min on 16 vCPUs (AMD EPYC).", "Together these used 19 vCPU-hours."]}}